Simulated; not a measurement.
{"formula": "NaYTe4O10", "space_group": "P4_2/nbc", "property": "relaxed structure and ground state", "method": {"name": "PBEsol", "program": "dft", "in_general": "The crystal is relaxed with density functional theory in a plane-wave PAW code, using PBEsol, a GGA functional, with spin. DFT starts from a learned potential's guess (PET-MAD or PET-OMat) where that lies near the starting structure, and from the starting structure too where the guess goes far. A few collinear magnetic orders are tried wherever a moment survives, and the relaxation keeps the starting symmetry unless such an order lowers it. All this is at 0 K, for perfectly ordered crystals, without zero-point energy, spin–orbit coupling, a Hubbard U or long-range dispersion forces."}, "structure": {"origin_choice": 2, "cell": {"a": 8.947, "c": 13.398}, "sites": [["Na", "4c", 0.25, 0.25, 0.25], ["Y", "4a", 0.25, 0.25, 0], ["Te", "16k", 0.0328, 0.5582, 0.1192], ["O", "8j", 0.5466, 0.5466, 0.25], ["O", "16k", 0.0264, 0.1272, 0.9491], ["O", "16k", 0.0922, 0.1738, 0.373]], "relaxed_in": "PBEsol", "starting_structure": "a measured one from the Crystallography Open Database", "before_relaxation": {"space_group": "P4_2/nbc", "origin_choice": 2, "cell": {"a": 8.934, "c": 13.485}, "sites": [["Na", "4c", 0.25, 0.25, 0.25], ["Y", "4a", 0.25, 0.25, 0], ["Te", "16k", 0.0348, 0.5557, 0.1218], ["O", "8j", 0.5466, 0.5466, 0.25], ["O", "16k", 0.03, 0.1254, 0.9464], ["O", "16k", 0.0924, 0.1694, 0.3716]]}}, "values": {"volume_Å3_per_atom": 16.76, "density_g_per_cm3": 4.84, "formation_energy_eV_per_atom": -1.618, "band_gap_eV": 3.1, "least_direct_gap_eV": 3.1, "magnetic_order": "none"}, "measured": ["Measured at 298 K: a = 8.934 Å and c = 13.485 Å (Kim et al., Inorganic Chemistry, 2014; COD 4341953). The relaxed volume is 0.4% smaller. In the measured cell, the relaxed fractional coordinates put every atom within 0.06 Å of its measured place."], "notes_on_the_results": {"notes": ["Relaxed NaYTe₄O₁₀: space group P4_2/nbc, 64 atoms in the primitive cell, 16.76 Å³ per atom, 4.84 g/cm³", "Neighbours: Na has 6 O (4 at 2.27 and 2 at 2.57 Å). Y has 8 O (4 at 2.31 and 4 at 2.38 Å). Te has 4 O (3 at 1.88 to 1.99 and 1 at 2.42 Å) [TeO₃ trigonal pyramid]. O1 has 2 Te at 1.99 Å (136° apart) and 1 Na at 2.57 Å. O2 has 2 Te at 1.89 and 2.42 Å and 1 Y at 2.38 Å. O3 has 1 Te at 1.88 Å, 1 Na at 2.27 Å and 1 Y at 2.31 Å. The shortest Na–Y distance is 3.35 Å.", "Formation energy: −1.618 eV per atom, from bcc Na (space group Im-3m), hcp Y (space group P6_3/mmc), trigonal Te (space group P3_121) and O₂ molecules.", "Magnetism: no moments survive from a start with parallel spins.", "Band gap (PBEsol): 3.10 eV, direct, at Γ. The valence bands are as high at a point near k = (0, 0, 0.22), to within 0.01 eV. Here k is in the reciprocal axes of the conventional cell."]}, "run_times": {"this_calculation": ["The learned potential PET-MAD, first guess at the structure, which DFT may not use (64 atoms): 19 s on 4 vCPUs (AMD EPYC).", "PBEsol single point (64 atoms, 8 k-points, spin-polarised): 67 s on 4 vCPUs (AMD EPYC).", "PBEsol single point (64 atoms, 36 k-points): 19 s on 16 vCPUs (Intel Xeon).", "PBEsol relaxation (64 atoms, 8 k-points, 6 steps): 22 s on 16 vCPUs (Intel Xeon).", "PBEsol single point with band energies, 2 runs (64 atoms, 8 k-points): 21 s (bands at 14 k-points) and 48 s (bands at 46 k-points) on 16 vCPUs (AMD EPYC).", "Together these used 35 vCPU-minutes."]}}